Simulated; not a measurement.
{"formula": "HfNiP2", "space_group": "P4/nmm", "property": "electric field gradients and quadrupole couplings", "method": {"name": "r²SCAN", "program": "our DFT code", "known_error": "In our tests on 74 crystals, 83 quadrupole couplings of various elements lay typically 10% from the measured ones, and within 25% four times in five, though small ones can be far off."}, "notes": ["The gradients are for atoms at rest. Vzz is the tensor's principal value of largest size. A coupling is the size of eQVzz/h, for the isotope's tabulated quadrupole moment Q (Stone, IAEA, INDC(NDS)-0833, 2021). A site's number counts its element's sites in the structure's order.", "Spin–orbit coupling is left out, which can move the gradients at and beside Hf. In our tests it moved some heavy elements' by next to nothing, and Bi's in Bi₂Se₃ by over half.", "The gradient at Ni is less sure than the known error says. In our repeats of gradients over 0.3 × 10²¹ V/m² that passed our other checks, our DFT code's and VASP's sizes differed by over a quarter at 17 of 48 sites of Ni and 12 of 44 of Ir, against 4% of all others."], "caution": "Some of these results are doubtful; see the notes after them.", "values": {"sites": {"Hf": {"Vzz_1e21_V_per_m2": -2.53, "asymmetry": 0.0, "Vzz_axis": "along c", "isotope": "177Hf", "quadrupole_coupling_size_MHz": 206, "highest_NQR_line_MHz": 44.2}, "Ni": {"Vzz_1e21_V_per_m2": 3.08, "asymmetry": 0.0, "isotope": "61Ni", "quadrupole_coupling_size_MHz": 12.1, "highest_NQR_line_MHz": 6.04}, "P1": {"Vzz_1e21_V_per_m2": -9.23, "asymmetry": 0.0}, "P2": {"Vzz_1e21_V_per_m2": 0.9, "asymmetry": 0.0}}}, "structure": {"origin_choice": 2, "cell": {"a": 3.579, "c": 8.831}, "sites": [["Hf", "2c", 0.25, 0.25, 0.2697], ["Ni", "2a", 0.75, 0.25, 0], ["P", "2b", 0.75, 0.25, 0.5], ["P", "2c", 0.25, 0.25, 0.8426]], "relaxed_in": "r²SCAN", "starting_structure": "a calculated one from the Alexandria database"}, "ground_state": {"method": "r²SCAN", "program": "our DFT code", "energy_above_hull_meV_per_atom": 48, "magnetic_order": "none"}, "notes_on_the_results": {"notes": ["At Ni, P1 and P2, a coarser mesh of k-points may change the gradient by up to a quarter, or by 0.04 × 10²¹ V/m² where it is small."]}, "run_times": {"this_property": ["Our DFT code, r²SCAN single point with electric field gradients (8 atoms, 3,468 k-points): 16 s on 16 vCPUs (AMD EPYC).", "Our DFT code, r²SCAN single point with electric field gradients (8 atoms, 1,620 k-points): 24 s on 4 vCPUs (AMD EPYC).", "Together these used 5.9 vCPU-minutes."]}}